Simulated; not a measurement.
{"formula": "CsRb2As2", "space_group": "C2/m", "property": "magnetic ground state among collinear orders", "method": {"name": "r²SCAN+rVV10", "program": "dft", "known_error": "On metals with no moment on V to Ni or in an f shell in our tests, it told rightly whether a magnet has a net moment or is an antiferromagnet in 4 of 7, gave moments to 7 of 18 that have no magnetic order, and made weak magnets' moments several times too large. Its competing phases and elements may have used any of our builds. Put on one zero, their energies agreed within 0.13 meV per atom in nine of ten, but about one magnetic run in fifty ended in another state."}, "notes": ["The moments are spins alone, and a site's is that within a sphere whose radius is about 0.4 of its atom's shortest bond."], "caution": "Some of these results are doubtful; see the notes after them.", "values": {"magnetic_order": "antiferromagnetic", "kind_of_order_is_decided_in_this_method": true, "net_moment_μB_per_formula_unit": 0.0, "site_moments_μB": {"As": [0.16, -0.16]}, "list_of_orders": [{"order": "the ground state's order (spins opposed in all of the As–As pairs at 4.94 Å)", "energy_meV_per_magnetic_atom": -4.0}, {"order": "parallel spins", "energy_meV_per_magnetic_atom": 0}, {"order": "spins opposed in half of the As–As pairs at 4.94 Å (0.2 μB on only half of the As)", "energy_meV_per_magnetic_atom": 13.6}, {"order": "no moments", "energy_meV_per_magnetic_atom": 27}]}, "structure": {"cell": {"a": 10.375, "b": 6.119, "c": 6.509, "beta": 116.38}, "sites": [["Cs", "2a", 0, 0, 0], ["Rb", "4i", 0.2561, 0, 0.7016], ["As", "4i", 0.4105, 0, 0.3033]], "relaxed_in": "r²SCAN+rVV10", "starting_structure": "a calculated one from the Alexandria database"}, "ground_state": {"method": "r²SCAN+rVV10", "program": "dft", "energy_above_hull_meV_per_atom": 54}, "notes_on_the_results": {"notes": ["By their coarse meshes of k-points, the list's energies can be several meV off.", "The crystal's relaxation began in space group C2/c with 10 atoms in the primitive cell, and ended within 0.03 Å of the higher symmetry of space group C2/m.", "Spins are parallel out to 2.40 Å, and opposed in all of the As–As pairs at 4.93 Å and in none at 5.06 Å. The spins form alternating (010) layers, 3.1 Å apart. DFT often gives a metal weak moments that the real one lacks, so this one's may not be real.", "This is the lowest state found from 20 collinear starts. The list's distances and energies, per As, are from rougher runs with fewer k-points, on the structure relaxed from parallel spins. With the two compared states relaxed and with the full k-points, this state lies 4.9 meV per As below parallel spins."]}}